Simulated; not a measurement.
{"formula": "Ga7AlO12", "space_group": "P-1", "property": "point defect", "of": {"defect": "Ga on Al's site"}, "method": {"name": "DD-RSH-CAM supercell at one k-point, with the atoms held where r²SCAN left them after a search in PBEsol, and corrected for its size", "program": "VASP 6.6.1, with our DFT code for the band gap and the permittivities, and pydefect 0.10.1 for the correction", "known_error": "This sort of defect wasn't checked systematically, but donors' levels deeper than 0.1 eV were 0.4 eV from measured ones on average, and anion vacancies' 0.2 eV."}, "notes": ["Charges from +2 to −2 were calculated, in a supercell of 120 atoms whose images lie 9.7 Å apart. There, at one mean-value k-point, away from Γ, VASP relaxed 14 defect structures with PBEsol, and then, with r²SCAN, the best at each charge that the defect held. A relaxation stops, often at its first step in the second functional, once it is predicted to gain under 4 meV more in the first or 8 meV in the second, and that gain is counted. One that runs out of steps may have up to 50 meV left. The size correction (after Kumagai and Oba) uses a static permittivity of 9.6 to 12.1 by axis.", "An electron that might trap itself beside it wasn't sought. This Ga has no valence electron left to give once the defect's charge is 0, so at +2 the further holes are on the host's atoms, some of which may have formed a new bond. Only the nearest neighbours are listed, so longer bonds may be left out.", "In our tests on nine oxides of Zn, Cd or main-group metals, DD-RSH-CAM's gap was always wider than the measured one, by 0.7 eV on average. So this gap may be too wide, and levels may lie nearer one edge or both than is given.", "The remaining notes are on the crystal's structure and ground state.", "The gap in r²SCAN is typically 20 to 30% too narrow, by our tests."], "caution": "Some of these results are doubtful; see the notes after them.", "values": {"host_band_gap_eV": 5.95, "stable_charges": null, "transition_levels": [{"charges": "+2/+1", "above_valence_band_eV": null, "below_conduction_band_eV": null}, {"charges": "+1/0", "above_valence_band_eV": null, "below_conduction_band_eV": null}]}, "structure": {"cell": {"a": 7.48, "b": 7.593, "c": 8.363, "alpha": 72.73, "beta": 75.3, "gamma": 67.4}, "sites": [["Ga", "2i", 0.0273, 0.291, 0.2881], ["Ga", "2i", 0.0935, 0.0899, 0.7048], ["Ga", "2i", 0.1635, 0.6586, 0.0444], ["Ga", "2i", 0.2259, 0.4576, 0.4614], ["Ga", "2i", 0.2768, 0.0415, 0.0368], ["Ga", "2i", 0.3427, 0.8434, 0.4545], ["Ga", "2i", 0.4102, 0.4113, 0.7969], ["Al", "2i", 0.4709, 0.21, 0.2102], ["O", "2i", 0.0376, 0.3103, 0.5267], ["O", "2i", 0.0516, 0.276, 0.0557], ["O", "2i", 0.1235, 0.8831, 0.618], ["O", "2i", 0.1249, 0.8677, 0.1315], ["O", "2i", 0.197, 0.4721, 0.6954], ["O", "2i", 0.2207, 0.4358, 0.2195], ["O", "2i", 0.2924, 0.0622, 0.2753], ["O", "2i", 0.3099, 0.0189, 0.8047], ["O", "2i", 0.3752, 0.6338, 0.3697], ["O", "2i", 0.3802, 0.6229, 0.878], ["O", "2i", 0.4496, 0.2231, 0.4359], ["O", "2i", 0.4619, 0.1936, 0.9779]], "relaxed_in": "r²SCAN", "starting_structure": "an ordered model of a disordered alloy, made by putting other elements into a structure from the Materials Project or the Crystallography Open Database and relaxing it with the learned potential PET-OMat"}, "ground_state": {"method": "r²SCAN", "program": "our DFT code", "energy_above_hull_meV_per_atom": 2, "magnetic_order": "none"}, "notes_on_the_results": {"notes": ["VASP then ran DD-RSH-CAM on three of the defect's structures and on the perfect cell, with the atoms held. Those are the states that were stable in r²SCAN or might become so, and the hybrid hasn't tested any other charge. The valence-band top is the perfect cell's highest level, moved by r²SCAN's step from its k-point to the true top, and the gap of 6.0 eV is DD-RSH-CAM's by our DFT code. DD-RSH-CAM's share of exact exchange falls from 100% at short range to 27% at long range, which is the inverse of the crystal's electronic permittivity, and is half way between at 0.3 Å.", "The study in r²SCAN has these doubts. A hole traps itself beside it by 0.65 eV, and in the perfect crystal by 0.63 eV, so the defect hardly binds it, and the energy and levels at a charge of +1 aren't counted. The hybrid ran only on its structures, so a level beside a charge of +1 isn't settled here either.", "As the Fermi level rises through the gap, the defect's charge seems to go from +2 to +1, then 0. (+2/+1) isn't settled, and came out 0.29 eV above the valence-band top and 5.66 eV below the conduction-band bottom. (+1/0) isn't settled, and came out 1.22 eV above the valence-band top and 4.73 eV below the conduction-band bottom. No negative state was found to be stable in the gap.", "Counting from the valence-band top, the study from r²SCAN's energies, in HSE06's gap of 4.4 eV, has (+1/0) at 0.65 eV. That puts (+1/0) 3.73 eV below HSE06's conduction-band bottom. That study's energy at a charge of +1 isn't plain r²SCAN's, whose self-interaction tends to spread a carrier. The trapped hole's energy is taken from its orbital, as calculated in the same structure without that carrier. Not all of that study's levels are settled.", "At a charge of 0, it has 6 O at 1.94 to 2.06 Å, where Al had 6 O at 1.87 to 2.00 Å. At a charge of +1, with one unpaired electron and 87% of the atoms' spin on two O, it has 6 O at 1.91 to 2.05 Å, where Al had 6 O at 1.87 to 2.00 Å. At a charge of +2, it has 6 O at 1.88 to 2.12 Å, where Al had 6 O at 1.87 to 2.00 Å, and lies 0.3 Å off the site, and one O atom has moved 0.9 Å off its site.", "At a charge of +2, DD-RSH-CAM leaves a force of 1.6 eV/Å, net of any in the perfect cell, on an atom, so that state might gain up to some tenths of an eV by relaxing. With self-interaction taken out, the study in r²SCAN traps a hole 0.65 eV from the valence-band top, at a charge of +1. Methods can differ by half an eV or more on such a carrier, even on one structure.", "That near the valence-band top, and at so high a charge, (+2/+1) may not lie in the gap at all, given the error of the correction for the cell's size."]}, "run_times": {"this_property": ["Our DFT code, r²SCAN DFPT permittivity and Born charges with their ground state (40 atoms, 3×3×3 k-mesh, further k-points of its own for the field's response): 1.9 min on 16 vCPUs (AMD EPYC).", "Our DFT code, RPA@r²SCAN dielectric matrix at one q-point with its ground state (40 atoms, 2 k-points, 1,725 empty bands, 150 eV screening cutoff): 46 s on 16 vCPUs (AMD EPYC).", "Our DFT code, DD-RSH-CAM single point (40 atoms, 18 k-points): 4.1 min on 16 vCPUs (AMD EPYC).", "Our DFT code, DD-RSH-CAM's screened stand-in single point with band energies (40 atoms, 18 k-points, bands at 1 k-point): 4.5 min on 16 vCPUs (AMD EPYC).", "Our DFT code, r²SCAN single point (40 atoms, 3×3×3 k-mesh): 16 s on 4 vCPUs (AMD EPYC 9R45).", "Our DFT code, HSE06 single point with band energies (40 atoms, 18 k-points, bands at 1 k-point): 4.1 min on 16 vCPUs (AMD EPYC).", "Our DFT code, r²SCAN single point with band energies (40 atoms, 48 k-points, bands at 4 k-points): 19 s on 16 vCPUs (AMD EPYC).", "Our DFT code, r²SCAN DFPT Γ-point phonons, permittivity and Born charges with their ground state (40 atoms, 3×3×3 k-mesh, further k-points of its own for the field's response): 4.3 min on 16 vCPUs (AMD EPYC).", "pydefect, finite-size charge corrections, 23 runs: 1 to 8 s each on 4 vCPUs, summing to 67 s.", "Its runs, timed or not, include those on the perfect crystal, and the semilocal search for the defect's structures."]}}